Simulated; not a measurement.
{"formula": "Al2AsP", "space_group": "P-4m2", "property": "spin–orbit splittings at the band edges", "method": {"name": "r²SCAN with spin–orbit coupling", "program": "dft", "known_error": "In our tests on 11 semiconductors with no atom heavier than tellurium, r²SCAN's split-off energies were typically 5% under the measured ones (in Carrier and Wei, arXiv:cond-mat/0403409), while its gaps are usually too narrow, and its spin splittings have had only one test against measurement (Sakano et al., arXiv:1205.3005)."}, "notes": ["The bands, and so the gap, were made self-consistent with spin–orbit coupling, with no atom moved.", "The remaining notes are on the crystal's structure and ground state.", "The gap in r²SCAN is typically 20 to 30% too narrow, by our tests."], "values": {"r²SCAN_gap_without_the_coupling_eV": 1.59, "r²SCAN_gap_with_the_coupling_eV": 1.53, "valence_top_at": "Γ", "conduction_bottom_at": "M", "valence_split_off_energy_eV": 0.19, "valence_spin_splitting_meV": 0, "valence_spin_splitting_coefficient_α_eV_Å": "under 0.05", "conduction_spin_splitting_meV": 0, "conduction_spin_splitting_coefficient_α_eV_Å": "under 0.05"}, "structure": {"cell": {"a": 3.943, "c": 5.578}, "sites": [["Al", "2g", 0, 0.5, 0.2581], ["As", "1a", 0, 0, 0], ["P", "1c", 0.5, 0.5, 0.5]], "relaxed_in": "r²SCAN", "starting_structure": "a calculated one, made by putting other elements into a structure from the Materials Project or the Crystallography Open Database and relaxing it with the learned potential PET-OMat"}, "ground_state": {"method": "r²SCAN", "program": "dft", "energy_above_hull_meV_per_atom": 7, "magnetic_order": "none"}, "notes_on_the_results": {"notes": ["Without the coupling, the valence edge at Γ has three levels within 44 meV. With it, the second pair of levels there lies 34 meV lower than the first, and the third 209 meV lower. That fits one threefold level which the crystal field has split, with a split-off energy of 189 meV, though the levels' orbitals weren't examined.", "Without the coupling, the conduction edge isn't a threefold level that lies clear of the other bands, so it gets no split-off energy.", "Spins at the valence edge: the band's two branches lie within 1 meV of each other. Near Γ they have no splitting that is linear in k, or one with a coefficient under 0.05 eV Å.", "Spins at the conduction edge: the band's two branches lie within 1 meV of each other. Near M they have no splitting that is linear in k, or one with a coefficient under 0.05 eV Å."]}, "run_times": {"this_property": ["r²SCAN+SOC single point with band energies (4 atoms, 96 k-points, with a search for the band edges over many further k-points): 27 s on 4 vCPUs (Intel Xeon)."]}}